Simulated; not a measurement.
{"formula": "Gd3Si6N11", "space_group": "P4bm", "property": "Mössbauer parameters", "of": {"nucleus": "155Gd"}, "method": {"name": "r²SCAN", "program": "dft", "known_error": "In our tests its isomer shifts missed 17 measured ones by 0.02 mm/s on average, of a range of 0.7."}, "notes": ["The parameters are for atoms at rest. Velocities are for the γ ray of 86.5 keV. The coupling is eQVzz, for the ground level's tabulated quadrupole moment Q of +1270 mb (Stone, IAEA, INDC(NDS)-0833, 2021). A site's number counts its element's sites in the structure's order.", "The isomer shift is against a source in SmPd₃, from the density at the nucleus by a straight line that is fitted to the measured shifts of 17 sites. Thirteen of those sites are in closely related silicides, and none is in an oxide. In our tests on three metals, Vzz was 0.4 to 1.6 times the measured one.", "Spin–orbit coupling is left out, which can move the gradients at and beside Gd. In our tests it moved some heavy elements' by next to nothing, and Bi's in Bi₂Se₃ by over half.", "The gradients are those of the magnetic state, whose order, uneven filling of the orbitals or slight distortion can give a site a gradient or an asymmetry that the structure's symmetry forbids.", "The remaining notes are on the crystal's structure and ground state.", "The gap in r²SCAN is typically 20 to 30% too narrow, by our tests.", "r²SCAN can choose the wrong magnetic order, or give one to a crystal that really has none."], "caution": "The crystal's structure or ground state is in some doubt; see the notes after the results.", "values": {"sites": {"Gd1": {"isomer_shift_mm_per_s": 0.57, "quadrupole_coupling_mm_per_s": 8.8, "Vzz_1e21_V_per_m2": 20.0, "asymmetry": 0, "Vzz_axis": "along c"}, "Gd2": {"isomer_shift_mm_per_s": 0.54, "quadrupole_coupling_mm_per_s": 5.05, "Vzz_1e21_V_per_m2": 11.5, "asymmetry": 0.73, "Vzz_axis": "along c"}}, "mean_isomer_shift_mm_per_s": 0.55}, "structure": {"cell": {"a": 9.958, "c": 4.852}, "sites": [["Gd", "2a", 0, 0, 0], ["Gd", "4c", 0.1822, 0.6822, 0.0134], ["Si", "4c", 0.3815, 0.8815, 0.0644], ["Si", "8d", 0.0794, 0.2087, 0.5527], ["N", "2b", 0.5, 0, 0.0953], ["N", "4c", 0.3476, 0.8476, 0.7165], ["N", "8d", 0.078, 0.2256, 0.1987], ["N", "8d", 0.0796, 0.8194, 0.6714]], "relaxed_in": "r²SCAN", "starting_structure": "a guess, made by putting other elements into another crystal's structure, and relaxing or resizing it with learned potentials"}, "ground_state": {"method": "r²SCAN", "program": "dft", "energy_above_hull_meV_per_atom": 0, "magnetic_order": "ferrimagnetic", "kind_of_order_is_decided_in_this_method": false}, "notes_on_the_results": {"notes": ["No hyperfine field is given, since in our tests at Eu and Gd its contact part was 3 to 8 times the whole measured field.", "The remaining notes are on the crystal's structure and ground state.", "The magnetic order is undecided, since the lowest states are too close to rank with confidence.", "The gap depends on the order: in r²SCAN and on the same k-points, another state, with opposed spins and no net moment, has a gap that is 0.09 eV wider."]}, "run_times": {"this_property": ["r²SCAN single point with electric field gradients (40 atoms, 108 k-points, spin-polarised): 2.4 min on 16 vCPUs (Intel Xeon)."]}}